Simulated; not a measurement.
{"formula": "Hf2TaZn6", "space_group": "P6/mmm", "property": "plasma frequency and Fermi velocity", "method": {"name": "r²SCAN", "program": "The DFT code and BoltzTraP2 26.3.1", "known_error": "In our tests on 28 metals, its plasma frequencies missed the measured ones by 13% in the median and were mostly too high, most of all in the magnets Fe and FeSn, at 1.7 and 2.6 times the measured."}, "notes": ["BoltzTraP2 interpolated the bands from 132 irreducible k-points. The sums over the Fermi surface are at 300 K, without spin–orbit coupling. The plasma frequency is Drude's, unscreened. All electrons are taken to have one mean free path λ, which isn't calculated. Correlations that make electrons heavier are left out."], "values": {"plasma_frequency_eV": 3.71, "rms_fermi_velocity_1e5_m_per_s": 3.88, "resistivity_times_mean_free_path_1e-16_ohm_m2": 14.8, "lowest_plasma_frequency_eV": 3.23, "highest_plasma_frequency_eV": 4.51, "resistivity_times_mean_free_path_along_best_axis_1e-16_ohm_m2": 10.3, "resistivity_times_mean_free_path_along_worst_axis_1e-16_ohm_m2": 18.9}, "structure": {"cell": {"a": 7.363, "c": 3.057}, "sites": [["Hf", "2c", "1/3", "2/3", 0], ["Ta", "1a", 0, 0, 0], ["Zn", "6k", 0.3306, 0, 0.5]], "relaxed_in": "r²SCAN", "starting_structure": "a calculated one from the Alexandria database"}, "ground_state": {"method": "r²SCAN", "program": "dft", "energy_above_hull_meV_per_atom": 66, "magnetic_order": "none"}, "notes_on_the_results": {"notes": ["The plasma frequency is 3.23 eV in the ab plane and 4.51 along c, with a root mean square of 3.71. On their own k-mesh, these sums have 0.56 states per eV and atom at the Fermi level.", "The resistivity times λ is 18.9 × 10⁻¹⁶ Ω m² in the ab plane and 10.3 along c, with a harmonic mean of 14.8."]}, "run_times": {"this_property": ["r²SCAN single point with band energies, 2 runs (9 atoms, 351 k-points): 26 s (bands at 64 k-points) and 36 s (bands at 132 k-points) on 4 vCPUs (Intel Xeon).", "r²SCAN single point with band energies (9 atoms, 351 k-points, bands at 320 k-points): 27 s on 16 vCPUs (Intel Xeon).", "BoltzTraP2, band interpolation and Boltzmann transport, 2 runs (9 atoms): 4 s (6 bands, 64 irreducible k-points) and 4 s (8 bands, 132 irreducible k-points) on 4 vCPUs (Intel Xeon).", "Together these used 12 vCPU-minutes."]}}